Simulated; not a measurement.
{"material": "ScRh on AlGaAs₂(001)", "family": "metallic compounds on III–V and II–VI semiconductors", "design": {"semiconductor": "AlGaAs2", "face": "(001)", "contact": "ScRh"}, "name": "ScRh on AlGaAs₂(001)", "semiconductor": "AlGaAs2", "semiconductor_face": "(001)", "contact": "ScRh", "contact_structure": "relaxed from COD 2310892", "contact_space_group": "Pm-3m", "spin": "none, so any magnetic order is left out", "terminating_element": null, "segregated_element": null, "method": "Periodic cells of alternating semiconductor and contact, each with two interfaces and its own orientation of the contact, which takes the strain. The learned potential PET-MAD chose each cell's endings and arrangement. Our DFT code then relaxed all but the semiconductor's middle in r²SCAN (PAW, 480 eV). A barrier joins r²SCAN's Fermi level to the bulk's HSE06 band edges through the electrostatic potential in that middle, with spin–orbit coupling in the valence edge. It and the interface energy are means of the cell's two interfaces. The interface energy is against the bulk semiconductor and the strained contact, whose strain energy is the learned potential's, at the chemical potentials given, which are in the middle of any range that is left free, and against the pure element for any added atoms. That with no reservoir has each cell at the potentials that favour it least, of those that the two crystals allow with the difference between the two mixed elements held as given. A relaxation has settled once its forces are under 0.12 eV/Å and the next step promises under 0.03 eV, or once they are under 0.35 eV/Å and two steps have gained under 0.03 eV.", "check_against_measurements": {"summary": "This method failed its comparison with measurements on such contacts. Against 47 published barriers of cleanly laid contacts on III–V crystals, nearly all pure metals and two on an antimony-covered face, it was 0.30 eV off (root mean square), and 0.19 eV too low on average. The difference between two contacts on one crystal was 0.22 eV off, which is worse than the 0.17 eV of predicting none, though the difference between two semiconductors under one metal did beat that. These compounds, the ordered alloys and interface energies are unchecked. So these values are this method's, and aren't known to be a real contact's.", "properties": {}}, "notes": ["arsenic's chemical potential is against its layers as r²SCAN relaxed them, which lie much further apart than in grey arsenic", "every interface is clean and at 0 K; the search lets the outer 3 to 4 Å of each crystal mix, which for a reactive metal can take up most or all of the contact, as that may be only 11 Å thick", "the search is short and can miss the lowest arrangement, and the barriers have no image lowering or band bending", "the k-mesh is shifted to leave out the zone's centre, so states at a band's very edge aren't sampled; a negative barrier means that the Fermi level lies in the band, and its size is rough", "VASP supplied the band edges' small steps from the k-mesh to the true extrema, and the spin–orbit shift", "the two mixed elements' chemical potentials differ as the energies of formation of AlAs and GaAs do, or as nearly as the contact allows", "AlGaAs₂ is an ordered crystal, which stands for the alloy with equal parts", "a parent compound's calculated gap is 0.2 to 0.4 eV too narrow, so this crystal's is probably narrower than the real alloy's"], "caution": "Some of these results are doubtful; see the notes after them.", "electron_barrier_eV": 0.79, "hole_barrier_eV": 0.95, "hse06_band_gap_eV": 1.74, "interface_energy_J_per_m2": 0.5, "interface_energy_with_no_reservoir_J_per_m2": 1.34, "values_are": "means over the cells", "cells_without_a_result": 0, "barrier_standard_error_eV": 0.16, "barrier_standard_error_is": "from the difference between a cell's two interfaces", "chemical_potentials_against_the_elements_eV": {"Al": -0.79, "Ga": -0.45, "As": -0.45, "Sc": -1.09, "Rh": -1.09}, "cells": [{"contact_face": "(100)", "contact_strains_percent": [-1.1, -1.1], "area_angstrom2": 80.6, "formula": "Al20As45Ga21Rh32Sc38", "electron_barrier_eV": 0.79, "hole_barrier_eV": 0.95, "interface_energy_J_per_m2": 0.5, "rough_electron_barriers_at_the_semiconductors_upper_and_lower_faces_from_the_field_in_its_middle_eV": [0.63, 0.95], "k_mesh": [4, 4, 1], "largest_force_eV_per_angstrom": 0.113, "relaxation_settled": true, "thickest_mixed_layer_angstrom": 3.3, "contact_atoms": 70, "contact_atoms_over_3.6_angstrom_from_the_semiconductors": 44, "structure_from_the_learned_potential": {"lattice_angstrom": [[4.015, 8.029, 0.0], [-8.029, 4.015, 0.0], [0.445, -2.46, 39.402]], "species": ["Sc", "Sc", "Sc", "Sc", "Sc", "Sc", "Sc", "Sc", "Rh", "Rh", "Rh", "Rh", "Rh", "Rh", "Rh", "Rh", "Sc", "Sc", "Sc", "Sc", "Sc", "Sc", "Sc", "As", "As", "As", "As", "As", "Al", "Al", "Al", "Al", "Al", "As", "As", "As", "As", "As", "Ga", "Ga", "Ga", "Ga", "Ga", "As", "As", "As", "As", "As", "Al", "Al", "Al", "Al", "Al", "As", "As", "As", "As", "As", "Ga", "Ga", "Ga", "Ga", "Ga", "As", "As", "As", "As", "As", "Al", "Al", "Al", "Al", "Al", "As", "As", "As", "As", "As", "Ga", "Ga", "Ga", "Ga", "Ga", "As", "As", "As", "As", "As", "Al", "Al", "Al", "Al", "Al", "As", "As", "As", "As", "As", "Ga", "Ga", "Ga", "Ga", "Sc", "Ga", "As", "As", "As", "As", "Sc", "Sc", "Sc", "Sc", "Sc", "Sc", "As", "Ga", "Rh", "Rh", "Rh", "Rh", "Rh", "Rh", "Rh", "Rh", "Sc", "Sc", "Sc", "Sc", "Sc", "Sc", "Sc", "Sc", "Rh", "Rh", "Rh", "Rh", "Rh", "Rh", "Rh", "Rh", "Sc", "Sc", "Sc", "Sc", "Sc", "Sc", "Sc", "Sc", "Rh", "Rh", "Rh", "Rh", "Rh", "Rh", "Rh", "Rh"], "cartesian_positions_angstrom": [[2.494, 5.506, -16.515], [-2.496, 10.607, -16.51], [-3.522, 3.584, -16.476], [-0.492, 4.494, -16.471], [1.531, 8.565, -16.406], [-1.531, 7.545, -16.411], [-4.564, 6.523, -16.377], [0.542, 1.56, -16.375], [-3.615, 8.587, -14.913], [3.611, 7.522, -14.91], [-0.504, 9.626, -14.912], [0.5, 6.484, -14.91], [-2.538, 5.516, -14.849], [-1.48, 2.561, -14.844], [-5.546, 4.564, -14.642], [1.526, 3.515, -14.631], [2.46, 5.892, -13.252], [-2.464, 10.204, -13.246], [-3.505, 3.522, -13.239], [-0.521, 4.572, -13.233], [-4.101, 6.832, -13.04], [0.107, 1.26, -13.032], [0.019, 8.062, -12.993], [1.775, 3.908, -11.589], [-5.789, 4.143, -11.575], [-2.158, 8.052, -11.414], [2.189, 8.022, -11.412], [-2.003, 4.014, -11.139], [-1.997, 10.095, -9.98], [2.001, 5.978, -9.98], [-6.024, 6.035, -9.973], [-2.014, 6.084, -9.875], [-2.002, 1.955, -9.866], [-4.013, 10.04, -8.556], [0.02, 6.048, -8.516], [-4.044, 6.065, -8.51], [-0.021, 10.019, -8.511], [0.03, 1.976, -8.506], [-4.019, 4.025, -7.111], [0.007, 4.015, -7.11], [-4.008, 12.023, -7.088], [-4.017, 8.057, -7.088], [0.001, 8.032, -7.069], [-6.015, 4.007, -5.671], [2.004, 4.022, -5.671], [2.016, 8.032, -5.665], [-2.006, 4.016, -5.688], [-2.012, 8.027, -5.664], [-2.007, 10.037, -4.256], [-6.022, 6.022, -4.256], [2.007, 6.022, -4.256], [-2.007, 2.007, -4.256], [-2.007, 6.022, -4.256], [0.0, 10.037, -2.844], [-4.015, 6.022, -2.844], [-4.015, 10.037, -2.844], [0.0, 2.007, -2.844], [0.0, 6.022, -2.844], [-4.015, 4.015, -1.422], [-4.015, 8.029, -1.422], [0.0, 0.0, -1.422], [0.0, 4.015, -1.422], [0.0, 8.029, -1.422], [-6.022, 4.015, 0.0], [2.007, 4.015, 0.0], [2.007, 8.029, 0.0], [-2.007, 4.015, 0.0], [-2.007, 8.029, 0.0], [-2.007, 10.037, 1.411], [-6.022, 6.022, 1.411], [2.007, 6.022, 1.411], [-2.007, 2.007, 1.411], [-2.007, 6.022, 1.411], [0.0, 10.037, 2.822], [-4.015, 6.022, 2.822], [-4.015, 10.037, 2.822], [0.0, 2.007, 2.822], [0.0, 6.022, 2.822], [-4.015, 4.015, 4.245], [-4.015, 8.029, 4.245], [0.0, 0.0, 4.245], [0.0, 4.015, 4.245], [0.0, 8.029, 4.245], [-6.017, 4.037, 5.688], [2.016, 4.015, 5.681], [1.994, 8.024, 5.685], [-2.011, 3.986, 5.69], [-2.003, 8.025, 5.668], [1.995, 6.019, 7.072], [-1.95, 10.037, 7.056], [-2.033, 6.014, 7.062], [-5.93, 6.05, 7.108], [-2.116, 1.977, 7.115], [-0.012, 2.011, 8.395], [-3.947, 9.982, 8.542], [-3.937, 6.12, 8.568], [-0.057, 6.065, 8.599], [-0.079, 9.909, 8.609], [-7.733, 4.105, 9.823], [-4.044, 4.011, 9.809], [-0.348, 3.905, 9.861], [-3.395, 7.993, 10.275], [2.053, 5.955, 10.292], [-0.754, 8.037, 10.323], [-5.9, 4.584, 11.389], [-2.21, 3.497, 11.448], [2.795, 7.897, 11.84], [1.074, 4.229, 11.933], [0.626, 8.955, 12.893], [-4.713, 7.266, 12.889], [-0.05, 2.041, 13.044], [-1.104, 5.442, 13.09], [-3.042, 10.783, 13.108], [-4.084, 4.087, 13.254], [-2.056, 8.119, 13.461], [1.956, 6.092, 13.637], [-2.052, 3.065, 14.684], [0.913, 4.052, 14.73], [2.984, 8.129, 14.734], [-6.094, 5.088, 14.712], [-3.088, 6.089, 14.808], [-1.036, 10.112, 14.812], [-0.014, 7.13, 14.861], [-4.11, 9.072, 14.874], [-0.06, 2.079, 16.36], [0.996, 9.136, 16.401], [-1.057, 5.046, 16.415], [-5.124, 7.069, 16.399], [-3.07, 11.152, 16.429], [-4.068, 4.086, 16.46], [-2.061, 8.098, 16.483], [1.947, 6.094, 16.511], [0.937, 4.076, 18.066], [-6.088, 5.091, 18.068], [-3.07, 6.091, 18.054], [-2.057, 3.081, 18.077], [2.958, 8.11, 18.068], [-4.071, 9.101, 18.062], [-1.058, 10.109, 18.049], [-0.059, 7.099, 18.067], [-0.06, 2.081, 19.679], [-3.072, 11.112, 19.692], [-4.068, 4.089, 19.7], [0.949, 9.106, 19.678], [1.948, 6.095, 19.721], [-5.077, 7.1, 19.668], [-2.064, 8.099, 19.686], [-1.06, 5.091, 19.697], [0.936, 4.088, 21.314], [-6.079, 5.072, 21.287], [-3.07, 6.08, 21.298], [-2.07, 3.094, 21.314], [2.959, 8.093, 21.308], [-4.075, 9.119, 21.298], [-1.065, 10.129, 21.278], [-0.05, 7.095, 21.31]]}, "structure_relaxed_in_r2scan": {"lattice_angstrom": [[4.015, 8.029, 0.0], [-8.029, 4.015, 0.0], [0.448, -2.466, 39.498]], "species": ["Sc", "Sc", "Sc", "Sc", "Sc", "Sc", "Sc", "Sc", "Rh", "Rh", "Rh", "Rh", "Rh", "Rh", "Rh", "Rh", "Sc", "Sc", "Sc", "Sc", "Sc", "Sc", "Sc", "As", "As", "As", "As", "As", "Al", "Al", "Al", "Al", "Al", "As", "As", "As", "As", "As", "Ga", "Ga", "Ga", "Ga", "Ga", "As", "As", "As", "As", "As", "Al", "Al", "Al", "Al", "Al", "As", "As", "As", "As", "As", "Ga", "Ga", "Ga", "Ga", "Ga", "As", "As", "As", "As", "As", "Al", "Al", "Al", "Al", "Al", "As", "As", "As", "As", "As", "Ga", "Ga", "Ga", "Ga", "Ga", "As", "As", "As", "As", "As", "Al", "Al", "Al", "Al", "Al", "As", "As", "As", "As", "As", "Ga", "Ga", "Ga", "Ga", "Sc", "Ga", "As", "As", "As", "As", "Sc", "Sc", "Sc", "Sc", "Sc", "Sc", "As", "Ga", "Rh", "Rh", "Rh", "Rh", "Rh", "Rh", "Rh", "Rh", "Sc", "Sc", "Sc", "Sc", "Sc", "Sc", "Sc", "Sc", "Rh", "Rh", "Rh", "Rh", "Rh", "Rh", "Rh", "Rh", "Sc", "Sc", "Sc", "Sc", "Sc", "Sc", "Sc", "Sc", "Rh", "Rh", "Rh", "Rh", "Rh", "Rh", "Rh", "Rh"], "cartesian_positions_angstrom": [[2.501, 5.512, -16.545], [-2.493, 10.597, -16.542], [-3.513, 3.581, -16.504], [-0.496, 4.491, -16.492], [1.528, 8.559, -16.412], [-1.52, 7.55, -16.423], [-4.554, 6.525, -16.425], [0.54, 1.547, -16.429], [-3.617, 8.594, -14.95], [3.625, 7.509, -14.947], [-0.519, 9.656, -14.95], [0.518, 6.447, -14.946], [-2.542, 5.519, -14.865], [-1.465, 2.557, -14.858], [-5.533, 4.596, -14.734], [1.531, 3.483, -14.717], [2.456, 5.905, -13.251], [-2.451, 10.19, -13.243], [-3.542, 3.549, -13.255], [-0.49, 4.521, -13.247], [-4.107, 6.896, -13.078], [0.114, 1.17, -13.07], [0.012, 8.057, -13.021], [1.813, 3.957, -11.504], [-5.832, 4.073, -11.475], [-2.148, 8.064, -11.384], [2.166, 8.005, -11.38], [-2.01, 4.02, -11.151], [-2.009, 10.085, -9.935], [2.006, 5.979, -9.944], [-6.022, 6.027, -9.956], [-2.008, 6.078, -9.874], [-2.009, 1.961, -9.873], [-4.018, 10.035, -8.516], [0.017, 6.046, -8.501], [-4.036, 6.058, -8.502], [-0.016, 10.016, -8.497], [0.02, 1.981, -8.503], [-4.018, 4.02, -7.108], [0.002, 4.015, -7.107], [-4.012, 12.032, -7.082], [-4.018, 8.045, -7.076], [0.002, 8.03, -7.065], [-6.016, 4.01, -5.667], [2.0, 4.02, -5.665], [2.013, 8.033, -5.657], [-2.008, 4.016, -5.681], [-2.011, 8.027, -5.657], [-2.007, 10.037, -4.256], [-6.022, 6.022, -4.256], [2.007, 6.022, -4.256], [-2.007, 2.007, -4.256], [-2.007, 6.022, -4.256], [0.0, 10.037, -2.844], [-4.015, 6.022, -2.844], [-4.015, 10.037, -2.844], [0.0, 2.007, -2.844], [0.0, 6.022, -2.844], [-4.015, 4.015, -1.422], [-4.015, 8.029, -1.422], [0.0, 0.0, -1.422], [0.0, 4.015, -1.422], [0.0, 8.029, -1.422], [-6.022, 4.015, 0.0], [2.007, 4.015, 0.0], [2.007, 8.029, 0.0], [-2.007, 4.015, 0.0], [-2.007, 8.029, 0.0], [-2.007, 10.037, 1.411], [-6.022, 6.022, 1.411], [2.007, 6.022, 1.411], [-2.007, 2.007, 1.411], [-2.007, 6.022, 1.411], [0.0, 10.037, 2.822], [-4.015, 6.022, 2.822], [-4.015, 10.037, 2.822], [0.0, 2.007, 2.822], [0.0, 6.022, 2.822], [-4.015, 4.015, 4.245], [-4.015, 8.029, 4.245], [0.0, 0.0, 4.245], [0.0, 4.015, 4.245], [0.0, 8.029, 4.245], [-6.022, 4.039, 5.669], [2.013, 4.022, 5.669], [1.996, 8.034, 5.671], [-2.011, 3.999, 5.67], [-2.007, 8.033, 5.655], [1.994, 6.028, 7.064], [-1.965, 10.045, 7.05], [-2.056, 6.022, 7.052], [-5.935, 6.048, 7.097], [-2.114, 1.995, 7.099], [-0.012, 2.025, 8.386], [-3.972, 9.974, 8.521], [-3.956, 6.136, 8.55], [-0.061, 6.11, 8.541], [-0.076, 9.936, 8.562], [-7.744, 4.101, 9.806], [-4.037, 4.027, 9.787], [-0.335, 3.953, 9.823], [-3.359, 8.037, 10.22], [2.011, 6.016, 10.3], [-0.726, 8.05, 10.243], [-5.894, 4.577, 11.35], [-2.191, 3.505, 11.379], [2.833, 7.901, 11.87], [1.101, 4.217, 11.91], [0.583, 8.86, 12.846], [-4.657, 7.302, 12.842], [-0.036, 2.046, 13.08], [-1.085, 5.411, 13.087], [-3.016, 10.756, 13.083], [-4.059, 4.068, 13.242], [-2.05, 8.089, 13.461], [1.973, 6.079, 13.623], [-2.033, 3.068, 14.734], [0.92, 4.055, 14.744], [2.995, 8.118, 14.745], [-6.084, 5.082, 14.729], [-3.069, 6.076, 14.804], [-1.03, 10.094, 14.797], [-0.021, 7.116, 14.864], [-4.079, 9.063, 14.87], [-0.045, 2.067, 16.384], [0.994, 9.124, 16.382], [-1.055, 5.046, 16.427], [-5.1, 7.06, 16.382], [-3.052, 11.136, 16.414], [-4.064, 4.077, 16.455], [-2.053, 8.089, 16.496], [1.962, 6.085, 16.493], [0.95, 4.07, 18.084], [-6.078, 5.084, 18.085], [-3.062, 6.086, 18.081], [-2.049, 3.071, 18.09], [2.968, 8.103, 18.079], [-4.062, 9.094, 18.078], [-1.048, 10.097, 18.071], [-0.047, 7.091, 18.086], [-0.051, 2.072, 19.713], [-3.064, 11.1, 19.708], [-4.064, 4.081, 19.72], [0.956, 9.097, 19.699], [1.959, 6.086, 19.744], [-5.066, 7.094, 19.695], [-2.057, 8.093, 19.725], [-1.054, 5.088, 19.732], [0.941, 4.083, 21.357], [-6.075, 5.073, 21.332], [-3.058, 6.072, 21.34], [-2.058, 3.087, 21.355], [2.963, 8.088, 21.352], [-4.073, 9.114, 21.337], [-1.053, 10.117, 21.317], [-0.038, 7.087, 21.351]]}}], "notes_on_the_results": {"notes": ["in cell 1 the two interfaces together are rich in the semiconductor's anions, as the search could choose among a face's endings and add atoms; a real contact with fewer to draw on could have another barrier", "in its cell the two crystals have mixed, so the interface isn't abrupt: the barrier there is that of the mixed layer found, and not of the contact's own crystal and face, and the interface energy includes the heat of that reaction, as far as this thin cell and short search let it go", "the search could add or remove atoms at the chemical potentials given, as if from a reservoir, and the interface energy includes what that gained; had the two crystals been their only source, with pure elements left over or the alloy's proportions shifted, the same cells would give 1.34 J/m², or less if those elements reacted in turn", "along (001) this ordered alloy is a stack of pure planes, and the search tried only three of each face's four endings, so which parent compound's layer meets the contact, and a surplus of up to a plane, may come from that limit or from only a slight preference"]}, "run_times": ["structure search with the learned potential PET-MAD, 3 runs (151 to 165 atoms): 541 to 589 s each on 16 vCPUs (AMD EPYC, Intel Xeon).", "r²SCAN relaxation in our DFT code (156 atoms): 239 s on 16 vCPUs (AMD EPYC).", "r²SCAN single point in our DFT code (156 atoms): 444 s on 60 vCPUs (AMD EPYC)."]}